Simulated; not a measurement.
{"formula": "Li2Ag2TiS4", "space_group": "I-42m", "property": "band gap", "method": {"name": "HSE06, without phonons or spin–orbit coupling, but for the values that name the coupling", "program": "dft", "known_error": "In our tests on nine compounds of Cu with an early transition metal, HSE06 was usually too wide, by 0.3 eV on average, and in two such oxides of Ag it was within 0.25."}, "notes": ["Coordinates of k are in the reciprocal axes of the conventional cell."], "structure": {"cell": {"a": 5.935, "c": 10.766}, "sites": [["Li", "4e", 0, 0, 0.2894], ["Ag", "4c", 0, 0.5, 0], ["Ti", "2a", 0, 0, 0], ["S", "8i", 0.2157, 0.2157, 0.1304]], "relaxed_in": "r²SCAN", "starting_structure": "a calculated one, made by putting other elements into a structure from the Materials Project or the Crystallography Open Database and relaxing it with the learned potential PET-OMat"}, "values": {"band_gap_eV": 2.44, "gap_type": "indirect", "valence_top_at": "zone-boundary point k = (0.5, 0.5, 0)", "conduction_bottom_at": "Γ", "least_direct_gap_eV": 2.68, "least_direct_gap_at": "zone-boundary point k = (0.5, 0.5, 0)", "band_gap_with_spin_orbit_eV": 2.44}, "ground_state": {"method": "r²SCAN", "program": "dft", "energy_above_hull_meV_per_atom": 8, "band_gap_eV": 1.78, "magnetic_order": "none"}, "notes_on_the_results": {"notes": ["Spin–orbit coupling doesn't change the gap in r²SCAN on this structure, and so is taken not to change HSE06's."]}, "run_times": {"this_property": ["HSE06 single point with band energies (9 atoms, 75 k-points, bands at 5 k-points): 22 s on 16 vCPUs (Intel Xeon).", "r²SCAN+SOC single point with band energies (9 atoms, 75 k-points, with a search for the band edges over many further k-points): 24 s on 16 vCPUs (Intel Xeon).", "Together these used 12 vCPU-minutes.", "Of these, the runs added for a study of the band edges with spin–orbit coupling (methods run: r²SCAN+SOC) used 6.4 vCPU-minutes.", "A calculation may also rest on runs that weren't added for it."]}}